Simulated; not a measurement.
{"formula": "Y5Mg4Ga", "space_group": "P4/mmm", "property": "optical response and colour of a metal", "method": {"name": "r²SCAN", "program": "dft", "known_error": "In our tests on 21 metals, its reflectance near 633 nm missed the measured one by 4 percentage points in the median, but by 19 to 28 in copper, TiN and AuAl₂, and in an earlier test by 38 in VN."}, "notes": ["The spectrum is that of independent particles, without local fields or spin–orbit coupling. The free electrons' damping isn't calculated, but taken as 0.1 eV. The transitions between bands are smeared by 0.1 eV, and their lifetimes, which would smooth peaks and dips, are left out.", "A reflectance is a flat surface's at normal incidence, and the colour is that of its mirror reflection in daylight. They and ε are means over polarisations. The film is free-standing and has that mean ε, and the sunlight is AM1.5G. The sphere is far smaller than the wavelength, and a value for a range is a mean over photon energy. The dip is the lowest clear local minimum from 390 to 750 nm, and its place is only rough.", "These are the figures of the magnetic order that is given, and can change much with that order. The plasma energy and colour can be far off if the moments are false.", "The lowest plasmon is taken as the first energy at which ε₁ rises through zero with an ε₂ under 2, or under 5 if that zero is sharp. The strongest peak of energy loss can lie far higher. Over 8 eV ε₁ often grazes zero, so the plasmon can be many eV wide, and another zero could have counted. Its energy hasn't been tested against measurement."], "caution": "The crystal's structure or ground state is in some doubt; see the notes after the results.", "values": {"unscreened_plasma_energy_of_free_electrons_eV": 2.71, "least_unscreened_plasma_energy_over_polarisations_eV": 2.23, "polarisation_of_plasmon_and_onset": "across c", "lowest_plasmon_eV": 12.01, "interband_onset_eV": null, "reflectance_percent": {"450 nm": 53, "550 nm": 52, "633 nm": 53, "650 nm": 54}, "permittivity_at_633_nm": {"ε1": -1.8, "ε2": 17}, "dip_in_reflectance": {"wavelength_nm": 480, "reflectance_percent": 52}, "interband_ε2": {"0.5 eV": 47, "0.75 eV": 26, "1 eV": 30, "1.25 eV": 24, "1.5 eV": 23, "2 eV": 16, "3 eV": 12, "5 eV": 5.1}, "plasmonic_quality_−ε1/ε2_at_633_nm": 0.11, "colour_CIELAB": {"L*": 78, "a*": 1, "b*": 0, "C*": 1}, "sunlight_absorbed_by_an_opaque_piece_percent": 44, "daylight_through_a_10_nm_film_percent": 28, "width_of_hyperbolic_range_eV": 0.0, "absorption_of_a_small_sphere_in_water_um2_per_um3": {"400 to 700 nm": 18, "700 to 1350 nm": 6.0}, "mean_interband_ε2_from_800_to_2500_nm": 28}, "structure": {"cell": {"a": 3.73, "c": 19.11}, "sites": [["Y", "1a", 0, 0, 0], ["Y", "2g", 0, 0, 0.2067], ["Y", "2g", 0, 0, 0.4114], ["Mg", "2h", 0.5, 0.5, 0.1035], ["Mg", "2h", 0.5, 0.5, 0.3074], ["Ga", "1d", 0.5, 0.5, 0.5]], "relaxed_in": "r²SCAN", "starting_structure": "a calculated one from the Alexandria database"}, "ground_state": {"method": "r²SCAN", "program": "dft", "energy_above_hull_meV_per_atom": 24, "magnetic_order": "ferromagnetic", "kind_of_order_is_decided_in_this_method": false}, "notes_on_the_results": {"notes": ["The free electrons' plasma energy is 2.71 eV (2.9 across c and 2.2 along c). The plasmon is given for light polarised across c, where the crystal conducts best. That polarisation's ε₁ first rises through zero at 0.77 eV, but with an ε₂ of 28 that is too damped to count as a plasmon. The lowest zero that is sharp, or has little loss, is the plasmon at 12.01 eV.", "Up to 8 eV, the mean ε₂ of the transitions between bands has a local peak of 6.1 at 5.4 eV. For light polarised across c, the ε₂ of the transitions between bands is already over 1 at 0.3 eV, the lowest energy that is looked at, so no onset is given. A clear window, in which it stays under 1 just above the plasmon, is looked for only where the plasmon lies under 5 eV.", "At 633 nm, by axis, ε is −2.9 + 16i across c and 0.40 + 18i along c. Depending on the polarisation, it reflects 54% across c and 52% along c, a contrast of 2 points.", "Between 0.5 and 5 eV, a small sphere of it in water absorbs with its most prominent peak at 4.36 eV, where its cross-section for each volume is 92 μm² per μm³ and ε is −2.4 + 4.4i for the polarisation that absorbs most. The sphere's plasmon needs ε₁ near −3.5 and a small ε₂.", "From 1.19 eV to 2.17 eV, ε₁ is negative for one polarisation and positive for another, and that is the widest of several such stretches. But to count as hyperbolic it has to be larger in size than ε₂ in both, and no such range is 0.05 eV wide. Within that stretch it comes nearest at 1.44 eV, where ε is −1.5 + 25i across c and 1.4 + 22i along c.", "The remaining notes are on the crystal's structure and ground state.", "The magnetic order is undecided, since a rougher run with opposed spins, which are slight within the atomic spheres, ended near or below parallel spins and wasn't followed up. DFT often gives a metal weak moments that the real one lacks, so this one's may not be real."]}, "run_times": {"this_property": ["r²SCAN single point with independent-particle optics (10 atoms, 507 k-points, 155 bands, k·p interpolation between the k-points, spin-polarised): 64 s on 16 vCPUs (AMD EPYC)."]}}